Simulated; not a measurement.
{"formula": "LaAuSb2", "space_group": "P4/nmm", "property": "the elastic constants, and the bulk, shear and Young's moduli", "method": {"name": "small strains, starting from the crystal as relaxed in vdW-DF3-opt2", "program": "VASP 6.6.1", "run_in": "vdW-DF3-opt2", "as_run": ["VASP strained the relaxed crystal, in vdW-DF3-opt2."], "in_general": "The cell is strained slightly along each independent direction, its atoms are relaxed, and the elastic constants are read from the stresses, in the ground state's own method and magnetic order. The moduli are Hill's means for a dense polycrystal at 0 K. They say how a perfect crystal gives at first, and nothing of when it yields or breaks. Our DFT code, VASP or ABINIT gives the forces and stresses, and our own scripts fit the constants to them. Outside our DFT code they also relax the atoms, and they correct VASP's stress for its cutoff."}, "notes": ["VASP strained the relaxed crystal, in vdW-DF3-opt2."], "caution": "Some of these results are doubtful; see the notes after them.", "structure": {"origin_choice": 2, "cell": {"a": 4.467, "c": 10.403}, "sites": [["La", "2c", 0.25, 0.25, 0.2513], ["Au", "2a", 0.75, 0.25, 0], ["Sb", "2b", 0.75, 0.25, 0.5], ["Sb", "2c", 0.25, 0.25, 0.826]], "relaxed_in": "vdW-DF3-opt2", "starting_structure": "a measured one from the Crystallography Open Database"}, "values": {"bulk_modulus_in_GPa": 71, "shear_modulus_in_GPa": 29, "Young's_modulus_in_GPa": 77}, "notes_on_the_results": {"notes": ["Elastic constants in GPa (atoms relaxed under strains of about 2%, x along a and y in the plane of a and b): C₁₁ = 114, C₁₂ = 50.5, C₁₃ = 56.0, C₃₃ = 87.1, C₄₄ = 28.9, C₆₆ = 43.8.", "A polycrystal, by Hill's mean: bulk modulus 70.6 GPa, shear modulus 29.3 GPa, Young's modulus 77.3 GPa, Poisson's ratio 0.32.", "A strain moves atoms by up to 0.07 Å, so a constant may depend on the strain's size."]}, "run_times": {"this_calculation": ["The learned potential PET-OMat, finite-difference Hessian to precondition DFT's relaxation, 5 runs (8 atoms): 9 to 17 s each on 4 vCPUs (Intel Xeon), summing to 67 s.", "VASP, vdW-DF3-opt2 relaxation in a fixed cell for the elastic constants, 5 runs (8 atoms, 1,575 k-points): from 13 min (3 steps) to 79 min (4 steps) on 16 vCPUs (Intel Xeon), summing to 3.5 h.", "VASP, vdW-DF3-opt2 single point for the elastic constants (8 atoms, 1,575 k-points): 6.0 min on 16 vCPUs (Intel Xeon).", "Together these used 58 vCPU-hours."]}}